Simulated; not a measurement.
{"formula": "YTiCo", "space_group": "P4/nmm", "property": "electric field gradients and quadrupole couplings", "method": {"name": "r²SCAN", "program": "dft", "known_error": "In our tests on 74 crystals, 83 quadrupole couplings of various elements lay typically 10% from the measured ones, and within 25% four times in five, though small ones can be far off."}, "notes": ["The gradients are for atoms at rest. Vzz is the tensor's principal value of largest size. A coupling is the size of eQVzz/h, for the isotope's tabulated quadrupole moment Q (Stone, IAEA, INDC(NDS)-0833, 2021).", "The remaining notes are on the crystal's structure and ground state.", "r²SCAN puts the magnetic metals Cr, Fe and Co too low in energy beside many of their compounds, so one that has been made can seem unstable, most of all where that element is among its competing phases."], "caution": "Some of these results are doubtful; see the notes after them.", "structure": {"origin_choice": 2, "cell": {"a": 4.254, "c": 6.264}, "sites": [["Y", "2c", 0.25, 0.25, 0.3653], ["Ti", "2a", 0.75, 0.25, 0], ["Co", "2c", 0.25, 0.25, 0.8106]], "relaxed_in": "r²SCAN", "starting_structure": "a calculated one from the Alexandria database"}, "values": {"sites": {"Y": {"Vzz_1e21_V_per_m2": 0.79, "asymmetry": 0.0}, "Ti": {"Vzz_1e21_V_per_m2": 3.04, "asymmetry": 0.0, "isotope": "49Ti", "quadrupole_coupling_size_MHz": 18.2, "highest_NQR_line_MHz": 3.9}, "Co": {"Vzz_1e21_V_per_m2": -0.54, "asymmetry": 0.0, "Vzz_axis": "along c", "isotope": "59Co", "quadrupole_coupling_size_MHz": 5.51, "highest_NQR_line_MHz": 1.18}}}, "ground_state": {"method": "r²SCAN", "program": "dft", "energy_above_hull_meV_per_atom": 150, "magnetic_order": "none"}, "notes_on_the_results": {"notes": ["By Löwdin's projections, Co's d orbitals hold 7.97 electrons, and dxy + dx²−y² − (dxz + dyz)/2 − dz² is −0.11, with z along the axis of Vzz. These counts move charge from anions to cations, so they compare only between sites with like neighbours, and to about 0.03 electron. A positive imbalance makes Vzz more positive, but uneven p orbitals, which aren't counted, often outweigh it.", "At Y and Ti, a coarser mesh of k-points may change the gradient by up to a quarter, or by 0.04 × 10²¹ V/m² where it is small."]}, "run_times": {"this_property": ["r²SCAN single point with electric field gradients (6 atoms, 3,528 k-points): 15 s on 16 vCPUs (AMD EPYC).", "r²SCAN single point with electric field gradients (6 atoms, 1,620 k-points): 25 s on 4 vCPUs (AMD EPYC).", "r²SCAN single point (6 atoms, 768 k-points): 17 s on 4 vCPUs (AMD EPYC).", "Together these used 6.8 vCPU-minutes."]}}